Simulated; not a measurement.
{"formula": "Ba3Au2In4", "space_group": "C2/m", "property": "surface energy and work function", "of": {"face": "(1 0 0)", "terminations": ["Au, with In at 1.00 Å beneath it as cut", "Ba, with 2 In at 0.74 Å beneath it as cut"]}, "method": {"name": "r²SCAN on a slab", "program": "dft", "known_error": "In our r²SCAN tests, work functions were 0.2 eV too low on average and up to 0.7 (37 faces of 16 crystals), and five elements' mean surface energies within 21% of measurement; compounds' are untested."}, "notes": ["The surface stress is rough: in our test on one face of a metal, it went from 0.8 to 1.9 N/m with the mesh and the thickness.", "The cut breaks 16.6 Ba–In (3.51 to 3.79 Å), 8.3 Ba–Au (3.41 to 3.97 Å), 2.1 Au–In (2.99 Å) and 2.1 In–In (3.38 Å) bonds per nm², for the two new faces together.", "The slab's two sides differ, so its energy and stress are their means, and any pair of numbers is in the order of the terminations.", "The slab is bare and stoichiometric. A learned potential (PET-OMat) chose its cut and starting positions, from which r²SCAN relaxed it, with its middle held. A reconstruction may have been missed, and no other thickness was tried.", "The values leave out spin–orbit coupling."], "caution": "Some of these results are doubtful; see the notes after them.", "structure": {"cell": {"a": 12.435, "b": 4.909, "c": 9.842, "beta": 111.12}, "sites": [["Ba", "2a", 0, 0, 0], ["Ba", "4i", 0.3137, 0, 0.3625], ["Au", "4i", 0.4017, 0, 0.7329], ["In", "4i", 0.0122, 0, 0.3509], ["In", "4i", 0.2525, 0, 0.9129]], "relaxed_in": "r²SCAN", "starting_structure": "a calculated one from the Alexandria database", "slab": {"atoms": 27, "thickness_A": 17.4, "surface_cell": {"a": 4.91, "b": 9.84, "gamma": 90.0}}}, "values": {"mean_surface_energy_J_per_m2": 0.62, "work_function_eV": [3.01, 2.5], "mean_tensile_surface_stress_averaged_over_directions_N_per_m": -0.1, "outer_atoms_move_out_from_slab_middle_A": [{"Au": -1.48}, {"Ba": -0.17}]}, "ground_state": {"method": "r²SCAN", "program": "dft", "energy_above_hull_meV_per_atom": 36, "magnetic_order": "none"}, "notes_on_the_results": {"notes": ["Relaxing forms new Au–In bonds of 2.90 Å in place of severed ones.", "It moves Au atoms by up to 1.5 Å, so the values are of a face that has rearranged, and may no longer end as it was cut.", "Another cut of this face gives 0.61 J/m².", "Another cut of this face gives 0.62 J/m², as the mean of its two sides."]}, "run_times": {"this_property": ["The learned potential PET-OMat, first guess at the structure, which DFT may not use (9 atoms): 10 s on 4 vCPUs (AMD EPYC).", "The learned potential PET-OMat, screening and relaxations of candidate slabs, 3 runs (at most 112 atoms): from 83 s (1 face) to 4.5 min (15 faces) on 16 vCPUs (AMD EPYC), summing to 7.8 min.", "r²SCAN relaxation in a fixed cell, 7 runs (cell with vacuum): from 47 s (18 atoms, 64 k-points, 8 steps) to 6.5 min (54 atoms, 16 k-points, 11 steps) on 16 vCPUs, summing to 21 min.", "r²SCAN single point, 12 runs: from 42 s (18 atoms, 121 k-points, cell with vacuum) to 3.1 min (54 atoms, 36 k-points, cell with vacuum) on 16 vCPUs, summing to 18 min.", "Together these used 13 vCPU-hours.", "These runs were for 7 cuts of its faces together."]}}